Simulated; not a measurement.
{"formula": "BaGa2SiS6", "space_group": "P1", "property": "Raman spectrum", "method": {"name": "harmonic modes at Γ, from force constants, Born charges and Raman tensors by perturbation theory in r²SCAN, with Placzek's formula for a powder's areas at 532 nm and 300 K, off resonance", "program": "The DFT code, with our own scripts for the modes, their symmetries and their areas", "known_error": "In our tests on 40 insulators, half of 110 measured Raman lines were met within 1.4%, and nine in ten within 7%; the line of largest area was the one that is measured strongest in 8 of 10 crystals (whose spectra we took from memory), and no efficiency was set against a measured one."}, "notes": ["Strongest means of largest area. Widths aren't calculated, and a narrow line may stand taller.", "Only a few kinds of bond are examined in naming a mode's motion, so it may also stretch others.", "Stability away from Γ wasn't calculated.", "The remaining notes are on the crystal's structure and ground state.", "The gap in r²SCAN is typically 20 to 30% too narrow, by our tests."], "structure": {"cell": {"a": 6.167, "b": 6.251, "c": 6.412, "alpha": 99.25, "beta": 104.03, "gamma": 98.06}, "sites": [["Ba", "1a", 0, 0, 0], ["Ga", "1a", 0.5269, 0.3882, 0.8246], ["Ga", "1a", 0.7881, 0.527, 0.418], ["Si", "1a", 0.3709, 0.8157, 0.5566], ["S", "1a", 0.1132, 0.5954, 0.2998], ["S", "1a", 0.2443, 0.1177, 0.5805], ["S", "1a", 0.4237, 0.7284, 0.8695], ["S", "1a", 0.5669, 0.2587, 0.1388], ["S", "1a", 0.6794, 0.8636, 0.4655], ["S", "1a", 0.8668, 0.4395, 0.7527]], "relaxed_in": "r²SCAN", "starting_structure": "a calculated one from the Materials Project"}, "values": {"lines_allowed_by_symmetry": 27, "strongest_line_cm-1": 309, "strongest_line_percent_of_area": 35, "strongest_line_efficiency_1e-9_per_cm_per_sr": 720, "total_efficiency_1e-9_per_cm_per_sr": 2100, "lines": [{"frequency_cm-1": 58, "symmetry": "A", "area_percent_of_strongest": "<1", "kinetic_energy_and_motion": "Ba 72%, S 15%"}, {"frequency_cm-1": 58, "symmetry": "A", "area_percent_of_strongest": 2, "kinetic_energy_and_motion": "Ba 71%"}, {"frequency_cm-1": 66, "symmetry": "A", "area_percent_of_strongest": 1, "kinetic_energy_and_motion": "Ba 69%, Ga 17%"}, {"frequency_cm-1": 107, "symmetry": "A", "area_percent_of_strongest": 6, "kinetic_energy_and_motion": "Ga 48%, S 47%"}, {"frequency_cm-1": 113, "symmetry": "A", "area_percent_of_strongest": 8, "kinetic_energy_and_motion": "Ga 49%, S 49%"}, {"frequency_cm-1": 128, "symmetry": "A", "area_percent_of_strongest": 2, "kinetic_energy_and_motion": "S 80%, Ga 16%"}, {"frequency_cm-1": 131, "symmetry": "A", "area_percent_of_strongest": 20, "kinetic_energy_and_motion": "S 63%, Ga 27%"}, {"frequency_cm-1": 139, "symmetry": "A", "area_percent_of_strongest": 6, "kinetic_energy_and_motion": "S 89%"}, {"frequency_cm-1": 148, "symmetry": "A", "area_percent_of_strongest": 5, "kinetic_energy_and_motion": "S 91%"}, {"frequency_cm-1": 161, "symmetry": "A", "area_percent_of_strongest": 9, "kinetic_energy_and_motion": "S 63%, Ga 36%"}, {"frequency_cm-1": 166, "symmetry": "A", "area_percent_of_strongest": 5, "kinetic_energy_and_motion": "Ga 53%, S 46%"}, {"frequency_cm-1": 179, "symmetry": "A", "area_percent_of_strongest": 7, "kinetic_energy_and_motion": "S 63%, Ga 31%"}, {"frequency_cm-1": 193, "symmetry": "A", "area_percent_of_strongest": 7, "kinetic_energy_and_motion": "S 64%, Ga 24%"}, {"frequency_cm-1": 222, "symmetry": "A", "area_percent_of_strongest": 33, "kinetic_energy_and_motion": "S 70%, Si 19%"}, {"frequency_cm-1": 225, "symmetry": "A", "area_percent_of_strongest": 14, "kinetic_energy_and_motion": "S 71%, Si 21%"}, {"frequency_cm-1": 309, "symmetry": "A", "area_percent_of_strongest": 100, "kinetic_energy_and_motion": "S 90%; stretches Ga–S"}, {"frequency_cm-1": 321, "symmetry": "A", "area_percent_of_strongest": 14, "kinetic_energy_and_motion": "S 77%, Ga 23%; stretches Ga–S"}, {"frequency_cm-1": 332, "symmetry": "A", "area_percent_of_strongest": 7, "kinetic_energy_and_motion": "S 87%; stretches Ga–S"}, {"frequency_cm-1": 333, "symmetry": "A", "area_percent_of_strongest": 6, "kinetic_energy_and_motion": "S 71%, Ga 27%; stretches Ga–S"}, {"frequency_cm-1": 345, "symmetry": "A", "area_percent_of_strongest": 7, "kinetic_energy_and_motion": "S 82%, Ga 16%; stretches Ga–S"}, {"frequency_cm-1": 362, "symmetry": "A", "area_percent_of_strongest": 3, "kinetic_energy_and_motion": "S 67%, Ga 32%; stretches Ga–S"}, {"frequency_cm-1": 372, "symmetry": "A", "area_percent_of_strongest": 4, "kinetic_energy_and_motion": "S 82%, Ga 18%; stretches Ga–S"}, {"frequency_cm-1": 376, "symmetry": "A", "area_percent_of_strongest": 5, "kinetic_energy_and_motion": "S 82%, Ga 18%; stretches Ga–S"}, {"frequency_cm-1": 403, "symmetry": "A", "area_percent_of_strongest": 10, "kinetic_energy_and_motion": "S 97%"}, {"frequency_cm-1": 502, "symmetry": "A", "area_percent_of_strongest": 2, "kinetic_energy_and_motion": "Si 61%, S 38%; stretches Si–S"}, {"frequency_cm-1": 526, "symmetry": "A", "area_percent_of_strongest": 1, "kinetic_energy_and_motion": "Si 64%, S 36%; stretches Si–S"}, {"frequency_cm-1": 539, "symmetry": "A", "area_percent_of_strongest": "<1", "kinetic_energy_and_motion": "Si 63%, S 36%; stretches Si–S"}], "optical_modes_by_where_symmetry_allows_them": {"Raman and infrared": "27A"}, "mean_electronic_permittivity": 5.09}, "ground_state": {"method": "r²SCAN", "program": "dft", "energy_above_hull_meV_per_atom": 0, "magnetic_order": "none"}, "notes_on_the_results": {"notes": ["In the vibration at 309 cm⁻¹, with the largest move of an atom taken as 0.1 Å, the first-order changes of length include 0.00 to +0.02 Å for Si–S (2.12 to 2.14 Å long, and changing most at 2.13), 0.00 to +0.12 Å for Ga–S (2.24 to 2.32 Å long, and changing most at 2.32) and −0.06 to +0.02 Å for Ba–S (3.42 to 4.09 Å long, and changing most at 3.48).", "For the three strongest lines, the sites with at least 15% of the kinetic energy are: S1 (37%) and S6 (19%) in the A line at 309 cm⁻¹; S2 (33%) and Si (19%) in the A line at 222 cm⁻¹; S3 (24%), S1 (21%) and Ga1 (16%) in the A line at 131 cm⁻¹. An element's sites are numbered in the structure's order.", "Polar modes are given at their transverse frequencies, with only the Raman area that is scattered within about 15 cm⁻¹ of those. Their longitudinal and oblique waves scatter at other frequencies, up to 556 cm⁻¹, and are left out of the lines, the total and the shares."]}, "run_times": {"this_property": ["r²SCAN DFPT Γ-point phonons, permittivity and Born charges with their ground state (10 atoms, 48 k-points, further k-points of its own for the field's response): 99 s on 4 vCPUs (Intel Xeon 6975P-C).", "r²SCAN DFPT Raman tensors and χ⁽²⁾ with their ground state (10 atoms, 3×3×3 k-mesh, 4×4×4 k-mesh for the density and further k-points of its own for the field's response): 6.2 min on 16 vCPUs (Intel Xeon).", "Together these used 1.8 vCPU-hours."]}}